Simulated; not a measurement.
{"formula": "ZrRhAl", "space_group": "Pnma", "property": "electric field gradients and quadrupole couplings", "method": {"name": "r²SCAN", "program": "dft", "known_error": "In our tests on 74 crystals, 83 quadrupole couplings of various elements lay typically 10% from the measured ones, and within 25% four times in five, though small ones can be far off."}, "notes": ["The gradients are for atoms at rest. Vzz is the tensor's principal value of largest size. A coupling is the size of eQVzz/h, for the isotope's tabulated quadrupole moment Q (Stone, IAEA, INDC(NDS)-0833, 2021)."], "caution": "Some of these results are doubtful; see the notes after them.", "structure": {"cell": {"a": 6.401, "b": 4.299, "c": 7.491}, "sites": [["Zr", "4c", 0.0257, 0.25, 0.1812], ["Rh", "4c", 0.2483, 0.25, 0.8925], ["Al", "4c", 0.1419, 0.25, 0.5643]], "relaxed_in": "r²SCAN", "starting_structure": "a calculated one from the Open Quantum Materials Database"}, "values": {"sites": {"Zr": {"Vzz_1e21_V_per_m2": 4.91, "asymmetry": 0.28, "isotope": "91Zr", "quadrupole_coupling_size_MHz": 20.9, "highest_NQR_line_MHz": 6.17}, "Rh": {"Vzz_1e21_V_per_m2": 13.6, "asymmetry": 0.54}, "Al": {"Vzz_1e21_V_per_m2": -1.38, "asymmetry": 0.79, "Vzz_axis": "at 62° to its shortest bond (to Rh)", "isotope": "27Al", "quadrupole_coupling_size_MHz": 4.9, "highest_NQR_line_MHz": 1.34}}}, "ground_state": {"method": "r²SCAN", "program": "dft", "energy_above_hull_meV_per_atom": 0, "magnetic_order": "none"}, "notes_on_the_results": {"notes": ["By Löwdin's projections, Al's p orbital along the axis of Vzz holds 0.87 electrons, and the two across it 0.78 each on average. These counts move charge from anions to cations, so they compare only between sites with like neighbours, and to about 0.03 electron. In our tests an imbalance of under 0.2 electron followed the gradient poorly.", "At Zr and Rh, a coarser mesh of k-points may change the gradient by up to a quarter, or by 0.04 × 10²¹ V/m² where it is small."]}, "run_times": {"this_property": ["r²SCAN single point with electric field gradients (12 atoms, 840 k-points): 11 s on 16 vCPUs (AMD EPYC).", "r²SCAN single point with electric field gradients (12 atoms, 420 k-points): 21 s on 4 vCPUs (AMD EPYC).", "r²SCAN single point (12 atoms, 420 k-points): 33 s on 4 vCPUs (AMD EPYC).", "Together these used 6.5 vCPU-minutes."]}}